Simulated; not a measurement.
{"reaction": "InF3(PH3) → InF3 + PH3", "what": "Loss of PH3 from trifluoro(phosphine)indium as a neutral molecule, in the gas", "ligands": {"PH3": "phosphine"}, "about": "Each species is calculated as one uncharged molecule in vacuum, in its lowest form found, whatever its form in a real solid, liquid or vapour. Molecules are chosen to fill series, and some have never been made.", "series": ["Loss of PH3 from MF3(PH3) as a neutral molecule, in the gas", "Loss of L from InF3L as a neutral molecule, in the gas", "Loss of PH3 from In(PH3)Z3 as a neutral molecule, in the gas"], "method": {"program": "The DFT code, in Gaussian basis sets, with all electrons and scalar relativity (X2C).", "structures": "Shapes, conformers and spins were searched with the learned potential OrbMol-v2. The lowest few of each spin were then relaxed in PBE0-D3(BJ), which also gave the harmonic vibrations. That used x2c-TZVPPall on C and H, and the energies' basis on other atoms.", "energies": "Single points on those structures, each with a search for lower electronic states, in x2c-TZVPPall (quadruple zeta from K on) with added diffuse functions, and with no counterpoise correction. Open shells are unrestricted, and so is a singlet where that lowers it. Each species has the spin that is lowest in ωB97M-V, which is the main method. ωB97M(2) is a double hybrid.", "CCSD(T)": "On restricted Hartree–Fock orbitals, in x2c-TZVPPall, plus MP2's change on going to x2c-QZVPPall with added diffuse functions. Hf to Hg instead have cc-pwCVTZ-PP and cc-pwCVQZ-PP, with core potentials. The valence is correlated, with any shells just under it, and the rest is frozen. It isn't extrapolated to a complete basis.", "thermal_terms": "An ideal gas at 1 bar, of rigid rotors with PBE0-D3(BJ)'s unscaled harmonic vibrations. The entropy of modes under about 100 cm⁻¹ is damped by Grimme's formula. Only one conformer counts, so entropies and free energies of floppy molecules are rough. All the methods share these terms, and the spin–orbit shift.", "charges_and_bond_orders": "Intrinsic charges and spin populations come from the DFT code's own form of intrinsic atomic orbitals, and bond orders are Wiberg–Mayer indices in similar orbitals.", "spin_orbit_coupling": "Its shift is that of self-consistent two-component PBE0, in a triple-zeta basis with spin–orbit core potentials on heavy atoms. A light degenerate radical has its first-order lowering instead, and a free F, Cl or Br atom has its hydride's shift plus that lowering (an atom's from the DFT code's built-in PBE atom)."}, "check_against_measurements": "On 25 measured binding enthalpies of neutral ligands (mostly CO on transition metals, and amines and ethers on group 13), ωB97M-V is off by a mean of 13 kJ/mol (12%), and misses the marks that were set beforehand. Its changes between like molecules are 52% off, and 23 of the 27 clear ones have the right sign. The other methods' mean errors are PBE0-D3(BJ) 14% (a miss), r²SCAN-D4 17% (a miss), ωB97M(2) 27% (a miss), CCSD(T) 9.9% on 18. CCSD(T)'s leaves out 2 cases with a free Cu atom or opposed spins, withheld by a rule made after this check showed that such values can be far off.", "check_of_the_search": "Of 139 random reactions that were searched again, with 2.5 times the effort and other random starts, 0 of 263 species and 2 of 32 saddles came out over 4 kJ/mol lower. The largest fall in a barrier was 41 kJ/mol (13%). The reaction enthalpies moved by a mean of 0.1 kJ/mol (0.04%). That leaves out 1 whose repeat hadn't ended.", "products_less_reactants": {"enthalpy_at_298_K_kJ_per_mol": {"ωB97M-V": 80.4, "PBE0-D3(BJ)": 85.3, "r²SCAN-D4": 85.3, "ωB97M(2)": 83.4, "CCSD(T)": 82.3}, "agreement": "The 5 values agree on its sign. They span 5 kJ/mol, or 6% of ωB97M-V's.", "its_parts_kJ_per_mol": {"ωB97M-V electronic energy": 87.3, "spin–orbit shift": 0.0, "PBE0-D3(BJ) zero-point energy": -6.8, "heating to 298 K": -0.2}, "PBE0-D3(BJ)_entropy_at_298_K_J_per_mol_K": 126, "ωB97M-V_Gibbs_energy_at_1_bar_kJ_per_mol": {"298 K": 43, "500 K": 15, "700 K": -12}, "D3(BJ)_dispersion's_part_of_PBE0's_value_kJ_per_mol": 6.8}, "the_broken_bond_in_PBE0-D3(BJ)": {"ligand": "PH3", "distances_Å": {"In–P": 2.682}, "bond_order": 0.51, "relaxed_force_constant_N_per_m": 65, "ligand's_intrinsic_charge_e": 0.34, "ligand's_Bader_charge_e": 0.22, "electronic_energy_to_part_the_unrelaxed_fragments_kJ_per_mol": 114, "their_relaxation_afterwards_kJ_per_mol": {"the rest": -13, "the ligand": -9}}, "ceilings_on_the_rate": {"method": "A rough ceiling, as no path was searched: the equilibrium constant, times the rate at which the two products would rejoin if every collision of hard spheres 5 Å across did so, and at most kT/h. A barrier to rejoining, a change of spin or the need to line up makes the real rate lower, perhaps by powers of ten. It's the forward rate alone, in the high-pressure limit, so a small molecule at a reactor's pressure can be far slower, and a surface far faster. The rates aren't checked against measurements, and an error of 10 kJ/mol changes one 8-fold at 300 °C. The methods share their entropies, whose error can be tenfold too, and isn't in the spread.", "200 °C": {"log10_of_the_rate_per_s": {"ωB97M-V": 7.8, "PBE0-D3(BJ)": 7.3, "r²SCAN-D4": 7.3, "ωB97M(2)": 7.5, "CCSD(T)": 7.6}, "spread_across_methods_in_powers_of_ten": 0.5, "in_ωB97M-V": {"set_by": "the products' parting", "ΔH_kJ_per_mol": 78, "log10_of_the_prefactor_of_exp(−ΔH/RT)_per_s": 16.4}}, "300 °C": {"log10_of_the_rate_per_s": {"ωB97M-V": 9.4, "PBE0-D3(BJ)": 8.9, "r²SCAN-D4": 8.9, "ωB97M(2)": 9.1, "CCSD(T)": 9.2}, "spread_across_methods_in_powers_of_ten": 0.5, "in_ωB97M-V": {"set_by": "the products' parting", "ΔH_kJ_per_mol": 76, "log10_of_the_prefactor_of_exp(−ΔH/RT)_per_s": 16.3}}, "400 °C": {"log10_of_the_rate_per_s": {"ωB97M-V": 10.4, "PBE0-D3(BJ)": 10.1, "r²SCAN-D4": 10.1, "ωB97M(2)": 10.2, "CCSD(T)": 10.3}, "spread_across_methods_in_powers_of_ten": 0.4, "in_ωB97M-V": {"set_by": "the products' parting", "ΔH_kJ_per_mol": 75, "log10_of_the_prefactor_of_exp(−ΔH/RT)_per_s": 16.2}}}, "species": [{"species": "InF3(PH3)", "name": "trifluoro(phosphine)indium", "formula": "H3F3InP", "spin": "singlet", "starts_relaxed": {"by the learned potential": 32, "by DFT, until clearly higher": 4}, "in_PBE0-D3(BJ)": {"bonds_to_the_centre": [{"ligand": "F", "count": 3, "distances_Å": {"In–F": 1.946}, "bond_order": 0.61, "relaxed_force_constant_N_per_m": 315, "ligand's_intrinsic_charge_e": -0.62}, {"ligand": "PH3", "count": 1, "distances_Å": {"In–P": 2.682}, "bond_order": 0.51, "relaxed_force_constant_N_per_m": 65, "ligand's_intrinsic_charge_e": 0.34}], "angles_degrees": {"F–In–F": [118], "F–In–P": [98, 99]}, "centre's_charge_e": {"intrinsic": 1.51, "Bader": 1.97}, "dipole_moment_D": 6.39, "highest_filled_level_eV": -9.78, "orbital_gap_eV": 7.81, "zero_point_energy_kJ_per_mol": 83.2, "entropy_at_298_K_J_per_mol_K": 392, "strongest_harmonic_infrared_bands_[cm⁻¹,km/mol]": [[126, 44], [142, 87], [571, 25], [599, 202], [967, 54]], "atoms_Å": "In 0.000 0.000 0.000; F 0.018 -1.885 -0.483; F -0.856 1.243 -1.227; F 1.451 0.669 1.110; P -1.902 -0.139 1.887; H -2.246 1.043 2.566; H -3.177 -0.588 1.500; H -1.653 -0.993 2.975"}}, {"species": "InF3", "name": "indium trifluoride", "formula": "F3In", "spin": "singlet", "starts_relaxed": {"by the learned potential": 16, "by DFT, until clearly higher": 3}, "in_PBE0-D3(BJ)": {"bonds_to_the_centre": [{"ligand": "F", "count": 3, "distances_Å": {"In–F": 1.919}, "bond_order": 0.68, "relaxed_force_constant_N_per_m": 374, "ligand's_intrinsic_charge_e": -0.58}], "angles_degrees": {"F–In–F": [120]}, "centre's_charge_e": {"intrinsic": 1.74, "Bader": 2.08}, "dipole_moment_D": 0.02, "highest_filled_level_eV": -11.18, "orbital_gap_eV": 7.74, "zero_point_energy_kJ_per_mol": 13.5, "entropy_at_298_K_J_per_mol_K": 309, "strongest_harmonic_infrared_bands_[cm⁻¹,km/mol]": [[123, 62], [143, 54], [636, 203]], "atoms_Å": "In 0.000 0.000 0.000; F 0.510 -1.172 -1.431; F -0.026 1.899 -0.272; F -0.483 -0.725 1.710"}}, {"species": "PH3", "name": "phosphine", "formula": "H3P", "smiles": "P", "spin": "singlet"}], "run_times": ["search over shapes, conformers and spins, with the learned potential OrbMol-v2, 3 runs (4 to 8 atoms): 8 to 25 s each on 4 vCPUs (AMD EPYC).", "PBE0-D3(BJ) relaxations and vibrations, in the DFT code, 3 runs (4 to 8 atoms): 8 to 340 s each on 4 vCPUs (AMD EPYC).", "single points in four functionals, with PBE0's charges and bond orders, in the DFT code, 3 runs (4 to 8 atoms): 8 to 59 s each on 4 vCPUs (AMD EPYC).", "PBE0 single points without and with spin–orbit coupling, in the DFT code, 3 runs (4 to 8 atoms): 3 to 9 s each on 4 vCPUs (AMD EPYC).", "CCSD(T) in a triple-zeta basis, and MP2 in a quadruple-zeta one, in the DFT code (8 atoms): 33 s on 16 vCPUs (AMD EPYC).", "CCSD(T) in a triple-zeta basis, and MP2 in a quadruple-zeta one, in the DFT code (4 atoms): 13 s on 8 vCPUs (AMD EPYC).", "CCSD(T) in a triple-zeta basis, and MP2 in a quadruple-zeta one, in the DFT code (4 atoms): 4 s on 4 vCPUs (AMD EPYC).", "PBE0-D3(BJ) single points of the two unrelaxed fragments, in the DFT code (4 atoms): 8 s on 4 vCPUs (AMD EPYC)."]}